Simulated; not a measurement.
{"formula": "Cs2SnAs2Se9", "space_group": "P2_1", "property": "refractive index and optical absorption", "method": {"name": "r²SCAN+rVV10 by independent particles, moved to HSE06's gap, without excitons, local fields, phonons or spin–orbit coupling", "program": "dft", "known_error": "In our tests on 54 crystals with direct gaps over 1.2 eV, it missed the refractive index measured below the gap by 3% on average, while Abbe numbers were about a quarter too high, and absorption near the edge was often only half the measured."}, "notes": ["Local fields, which are strong in a molecule or a molecular ion, would lower the index most along its bonds, and can halve the birefringence.", "The onsets share the error of HSE06's gap. In our tests on 150 semiconductors to which it gave 1 to 4 eV, HSE06 missed the measured gap by 0.3 eV on average, and was up to about 1 eV too narrow in ionic ones."], "caution": "Some of these results are doubtful; see the notes after them.", "values": {"refractive_index_at_long_wavelengths": 2.6, "electronic_permittivity": 6.73, "refractive_index_at_589_nm": 2.97, "refractive_index_at_589_nm_by_polarisation": {"at 50° from c": 2.77, "at 24° from a": 2.92, "along b": 3.21}, "birefringence_at_long_wavelengths": 0.324, "birefringence_at_589_nm": 0.439, "abbe_number": null, "onset_of_direct_absorption_at_1_per_μm_eV": 1.75, "onset_above_band_gap_eV": 0.32, "onset_of_direct_absorption_at_10_per_μm_eV": 2.6, "direct_absorption_at_589_nm_per_μm": 4.7, "efficiency_of_an_ideal_solar_cell_0.5_μm_thick_by_direct_absorption_percent": 22.4}, "structure": {"cell": {"a": 7.137, "b": 17.52, "c": 7.746, "beta": 116.39}, "sites": [["Cs", "2a", 0.0801, 0, 0.0065], ["Cs", "2a", 0.2993, 0.2326, 0.737], ["Sn", "2a", 0.3272, 0.6289, 0.6211], ["As", "2a", 0.1816, 0.4377, 0.5572], ["As", "2a", 0.373, 0.8478, 0.6673], ["Se", "2a", 0.0402, 0.0429, 0.5002], ["Se", "2a", 0.1932, 0.6912, 0.2654], ["Se", "2a", 0.2014, 0.7513, 0.7494], ["Se", "2a", 0.2652, 0.8224, 0.3267], ["Se", "2a", 0.2676, 0.3033, 0.1698], ["Se", "2a", 0.2787, 0.1772, 0.2792], ["Se", "2a", 0.3779, 0.4403, 0.916], ["Se", "2a", 0.4038, 0.5711, 0.974], ["Se", "2a", 0.4373, 0.5005, 0.4902]], "relaxed_in": "r²SCAN+rVV10", "starting_structure": "a measured one from the Crystallography Open Database"}, "ground_state": {"method": "r²SCAN+rVV10", "program": "dft", "energy_above_hull_meV_per_atom": 0, "magnetic_order": "none"}, "notes_on_the_results": {"notes": ["Every transition is moved up by 0.53 eV, which makes the least direct gap 1.56 eV, as in HSE06. The band gap in HSE06 is 1.43 eV, and without phonons nothing is absorbed between the two.", "The transition across r²SCAN+rVV10's least direct gap, at Γ, is weak: its Kane energy 2|p|²/m is 0.07 eV, as a mean over polarisations. The first transition at that point whose mean Kane energy is 1 eV or more lies 1.56 eV higher.", "The polarisations' onsets lie close together: their spread, from where one reaches 1 per μm to where all do, is 0.07 eV.", "Up to 9 eV, the mean ε₂, smoothed by 0.1 eV, has peaks of 7.2 at 3.7 eV, 6.4 at 5.0 eV and 7.1 at 6.1 eV.", "Light of 589 nm lies above the direct gap, so the index there is the real part of a complex one, which we haven't tested and which can change fast with the wavelength. The mean index rises by 0.2288 from 656 to 486 nm, for an Abbe number of 8.6, which doesn't count, since the crystal absorbs at or near those wavelengths.", "Sunlight (AM1.5G) offers 31.8 mA/cm² above the band gap of 1.43 eV, of which a film 500 nm thick on a mirror, with no reflection at its front, absorbs 21.8 by direct transitions. With only the radiative loss of a perfect absorber with that gap, a film's efficiency would be 22.4%.", "The remaining notes are on the crystal's structure and ground state.", "At its size, the gap in r²SCAN+rVV10 is typically 20 to 40% too narrow, by our tests, and can be under half the real one."]}, "run_times": {"this_property": ["HSE06 single point with band energies (28 atoms, 10 k-points, bands at 7 k-points): 3.0 min on 32 vCPUs (Intel Xeon).", "r²SCAN+rVV10 single point with independent-particle optics (28 atoms, 48 k-points, 357 bands, k·p interpolation between the k-points): 2.4 min on 16 vCPUs (Intel Xeon).", "r²SCAN+rVV10 single point with independent-particle optics (28 atoms, 48 k-points, 1 k-point for the optics, 45 empty bands): 84 s on 16 vCPUs (Intel Xeon).", "Together these used 2.6 vCPU-hours."]}}